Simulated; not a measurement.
{"formula": "CsKVCl6", "space_group": "Cm", "property": "electric field gradients and quadrupole couplings", "method": {"name": "r²SCAN+U+rVV10 (U = 1 eV on V)", "program": "dft", "known_error": "In our tests on 74 crystals, none a known magnet or with a U, 83 quadrupole couplings lay typically 10% from the measured ones, but small ones can be far off, and in four salts with nearly degenerate d orbitals Fe's Mössbauer splittings were mostly 1.6 to 3 times too large."}, "notes": ["The gradients are for atoms at rest. Vzz is the tensor's principal value of largest size. A coupling is the size of eQVzz/h, for the isotope's tabulated quadrupole moment Q (Stone, IAEA, INDC(NDS)-0833, 2021). A site's number counts its element's sites in the structure's order.", "The gradients are those of the magnetic state, whose order, uneven filling of the orbitals or slight distortion can give a site a gradient or an asymmetry that the structure's symmetry forbids. Where it makes a site's atoms differ, the largest is given. An NQR line leaves out the hyperfine field of that order, which would split it.", "The remaining notes are on the crystal's structure and ground state.", "In our tests on five chlorides and bromides, the gap in r²SCAN with a U was up to 1.5 eV too narrow.", "r²SCAN+U+rVV10 can choose the wrong magnetic order, or give one to a crystal that really has none.", "A U can give moments to a compound with one d electron that really has none, as it does the metal SrVO₃, and VO₂, whose ions really pair.", "With a U, an order of the d orbitals can distort a crystal far more than it really does."], "caution": "The crystal's structure or ground state is in some doubt; see the notes after the results.", "structure": {"cell": {"a": 12.059, "b": 6.865, "c": 5.806, "beta": 90.19}, "sites": [["Cs", "2a", 0, 0, 0], ["K", "2a", 0.338, 0, 0.4927], ["V", "2a", 0.6685, 0, 0.2723], ["Cl", "2a", 0.5074, 0, 0.045], ["Cl", "2a", 0.8276, 0, 0.5012], ["Cl", "4b", 0.0904, 0.2625, 0.502], ["Cl", "4b", 0.2468, 0.2613, 0.0439]], "relaxed_in": "r²SCAN+U+rVV10 (U = 1 eV on V)", "starting_structure": "a calculated one from the Alexandria database"}, "values": {"sites": {"Cs": {"Vzz_1e21_V_per_m2": 3.89, "asymmetry": 0.68, "isotope": "133Cs", "quadrupole_coupling_size_MHz": 0.322, "highest_NQR_line_MHz": 0.066}, "K": {"Vzz_1e21_V_per_m2": 0.42, "asymmetry": 0.75, "isotope": "39K", "quadrupole_coupling_size_MHz": 0.607, "highest_NQR_line_MHz": 0.331}, "V": {"Vzz_1e21_V_per_m2": 9.65, "asymmetry": 0.1, "isotope": "51V", "quadrupole_coupling_size_MHz": 12.1, "highest_NQR_line_MHz": 2.6}, "Cl1": {"Vzz_1e21_V_per_m2": 11.9, "asymmetry": 0.37, "Vzz_axis": "towards a neighbouring V", "isotope": "35Cl", "quadrupole_coupling_size_MHz": 23.5, "highest_NQR_line_MHz": 12.0}, "Cl2": {"Vzz_1e21_V_per_m2": 11.5, "asymmetry": 0.2, "Vzz_axis": "towards a neighbouring V", "isotope": "35Cl", "quadrupole_coupling_size_MHz": 22.6, "highest_NQR_line_MHz": 11.4}, "Cl3": {"Vzz_1e21_V_per_m2": 11.5, "asymmetry": 0.28, "Vzz_axis": "towards a neighbouring V", "isotope": "35Cl", "quadrupole_coupling_size_MHz": 22.6, "highest_NQR_line_MHz": 11.5}, "Cl4": {"Vzz_1e21_V_per_m2": 11.5, "asymmetry": 0.21, "Vzz_axis": "towards a neighbouring V", "isotope": "35Cl", "quadrupole_coupling_size_MHz": 22.8, "highest_NQR_line_MHz": 11.5}}}, "ground_state": {"method": "r²SCAN+U+rVV10", "program": "dft", "energy_above_hull_meV_per_atom": 28, "magnetic_order": "ferromagnetic", "kind_of_order_is_decided_in_this_method": false}, "notes_on_the_results": {"notes": ["By Löwdin's projections, Cl1's p orbital along the axis of Vzz holds 1.70 electrons, and the two across it 1.87 each on average; Cl2's p orbital along the axis of Vzz holds 1.68 electrons, and the two across it 1.88 each on average; Cl4's p orbital along the axis of Vzz holds 1.69 electrons, and the two across it 1.86 each on average. These counts move charge from anions to cations, so they compare only between sites with like neighbours, and to about 0.03 electron. In our tests such counts followed large changes of a gradient, but not always those of about 10%.", "The remaining notes are on the crystal's structure and ground state.", "The crystal's relaxation moved far from the starting structure.", "The crystal's relaxation began in space group P312 with 9 atoms in the primitive cell, and didn't keep that symmetry.", "The magnetic order is undecided, since the lowest states are too close to rank with confidence.", "The gap depends on the order: in r²SCAN+U+rVV10 and on the same k-points, another state, with opposed spins and no net moment, has a gap that is 0.13 eV wider.", "The electrons with a U may settle in several states, and this is the lowest that a search found in this cell."]}, "run_times": {"this_property": ["r²SCAN+U+rVV10 single point with electric field gradients (9 atoms, 192 k-points, spin-polarised): 58 s on 16 vCPUs (Intel Xeon).", "r²SCAN+U+rVV10 single point (9 atoms, 192 k-points, spin-polarised): 88 s on 16 vCPUs (Intel Xeon).", "Together these used 39 vCPU-minutes."]}}